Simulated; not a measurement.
{"formula": "LiGaO2", "space_group": "Pna2_1", "property": "the gap in a hybrid made for molecules, with unscreened exchange at long range", "method": {"name": "a long-range corrected hybrid, starting from the crystal as relaxed in r²SCAN", "program": "dft", "settings": {"hybrid": "LC-wPBE"}, "run_in": "LC-ωPBE", "as_run": ["The DFT code calculated the crystal as relaxed in r²SCAN, with no atom moved, in LC-ωPBE, which has no exact exchange at short range and 100% at long range, on PBE."], "in_general": "CAM-B3LYP (Yanai et al., 2004) and LC-ωPBE (Vydrov and Scuseria, 2006) lack a crystal's screening. Spin–orbit coupling and zero-point motion are left out. Allowing for those, in our tests CAM-B3LYP's gaps were 1 to 3 eV too wide in semiconductors and main-group oxides, and LC-ωPBE's 4 to 5, reaching 5 and 7 with partly filled d shells. CAM-B3LYP was within about 1 eV in alkali halides and alkaline-earth fluorides. The DFT code gives the levels and the moments. Our own scripts find the band edges, taking levels between the k-mesh's points from a like hybrid of shorter range."}, "notes": ["The DFT code calculated the crystal as relaxed in r²SCAN, with no atom moved, in LC-ωPBE, which has no exact exchange at short range and 100% at long range, on PBE."], "structure": {"cell": {"a": 5.394, "b": 6.35, "c": 5.007}, "sites": [["Li", "4a", 0.0821, 0.1243, 0], ["Ga", "4a", 0.0828, 0.6261, -0.0042], ["O", "4a", 0.07, 0.6133, 0.6258], ["O", "4a", 0.0911, 0.1374, 0.6053]], "relaxed_in": "r²SCAN", "starting_structure": "a measured one from the Crystallography Open Database"}, "values": {"band_gap_by_LC-ωPBE_in_eV": 10.55}, "notes_on_the_results": {"notes": ["Band gap (LC-ωPBE): 10.55 eV, direct, at Γ. r²SCAN's own gap is 3.97 eV, and direct."]}, "run_times": {"this_calculation": ["LC-ωPBE single point (16 atoms, 36 k-points): 19 s on 16 vCPUs (AMD EPYC).", "The DFT code, double-range-separated hybrid single point with band energies (16 atoms, 36 k-points, bands at 4 k-points): 68 s on 16 vCPUs (Intel Xeon).", "Together these used 23 vCPU-minutes."]}}